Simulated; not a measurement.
{"formula": "Ba11Os4O24", "space_group": "I4_1/a", "property": "band gap and magnetic moments under pressure", "method": {"name": "r²SCAN, from cells of slightly less and more volume with the shape and atoms relaxed, at 0 K", "program": "dft", "known_error": "In our tests of r²SCAN on nine mostly stiff crystals without moments, the gap's dE/d ln V was on average 1.0 eV from the measured one and its dE/dP 7 meV per GPa, though a soft crystal's error per GPa can be many times that, and those tests say nothing of a magnet's slopes."}, "notes": ["The slopes leave out spin–orbit coupling, which can change them.", "The remaining notes are on the crystal's structure and ground state.", "The magnetic orders were compared without spin–orbit coupling, which is strong on Os, and can change which is lowest.", "r²SCAN can choose the wrong magnetic order, or give one to a crystal that really has none."], "caution": "Some of these results are doubtful; see the notes after them.", "structure": {"origin_choice": 2, "cell": {"a": 12.273, "c": 16.675}, "sites": [["Ba", "4a", 0, 0.25, 0.125], ["Ba", "8e", 0, 0.25, 0.3599], ["Ba", "16f", 0.0264, 0.0398, 0.7208], ["Ba", "16f", 0.2081, 0.0123, 0.1356], ["Os", "8c", 0, 0, 0], ["Os", "8d", 0, 0, 0.5], ["O", "16f", 0.0117, 0.489, 0.1137], ["O", "16f", 0.0696, 0.4244, 0.5812], ["O", "16f", 0.0972, 0.1179, 0.4801], ["O", "16f", 0.0973, 0.4363, 0.4238], ["O", "16f", 0.1143, 0.3844, 0.9886], ["O", "16f", 0.111, 0.1087, 0.0024]], "relaxed_in": "r²SCAN", "starting_structure": "a calculated one from the Materials Project"}, "values": {"gap_slope_with_pressure_meV_per_GPa": -1.5, "gap_slope_with_log_volume_eV": 0.14, "least_direct_gap_slope_with_log_volume_eV": 0.06, "log_moment_slope_with_log_volume": 0.13, "hydrostatic_bulk_modulus_GPa": 91.9}, "ground_state": {"method": "r²SCAN", "program": "dft", "energy_above_hull_meV_per_atom": 0, "band_gap_eV": 0.25, "band_gap_with_spin_orbit_eV": 0.19, "magnetic_order": "antiferromagnetic", "kind_of_order_is_decided_in_this_method": false}, "notes_on_the_results": {"notes": ["With 1% less and more volume (steps of 0.01 in ln V), and the shape and atoms relaxed, in the same magnetic order, the pressure changes by +0.95 and −0.89 GPa, which is a bulk modulus of 91.9 GPa. Each 1% of volume changes a by 0.30% and c by 0.40%.", "The r²SCAN gap changes by −2 meV when squeezed and by +1 meV when stretched, so dE/d ln V is 0.14 eV and dE/dP is −1.5 meV per GPa.", "The least direct gap changes by −1 meV when squeezed and by 0 meV when stretched, so its dE/d ln V is 0.06 eV and its dE/dP is −0.7 meV per GPa.", "The integral of the spin density's size, which is 0.16 μB per atom, changes by −0.14% when squeezed and by +0.12% when stretched, so d ln m/d ln V is 0.13.", "A slope of under 1 eV in the volume is within the method's error, so even its sign is unsure.", "The remaining notes are on the crystal's structure and ground state.", "The magnetic order is undecided, since the lowest states are too close to rank with confidence.", "The gap depends on the order: in r²SCAN and on the same k-points, another state, with a net moment of 1.0 μB per formula unit, has a gap that is 0.05 eV narrower.", "The ground state's band edges weren't searched for again with spin–orbit coupling, so its gap with that may be too wide.", "Without a U, the gap in r²SCAN of a compound with moments on an open d shell can be several times too narrow."]}, "run_times": {"this_property": ["r²SCAN relaxation in a fixed cell, 7 runs (78 atoms, 3×3×3 k-mesh, spin-polarised): from 2.3 min (4 steps) to 12 min (5 steps) on 16 vCPUs, summing to 36 min.", "r²SCAN single point with band energies, 3 runs (78 atoms, 3×3×3 k-mesh, spin-polarised): from 3.6 min to 9.5 min (both of those: bands at 105 k-points) on 16 vCPUs, summing to 21 min.", "Together these used 15 vCPU-hours."]}}